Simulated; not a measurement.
{"formula": "BaHfN2", "space_group": "I-42d", "property": "band gap", "method": {"name": "HSE06, without phonons or spin–orbit coupling, but for the values that name the coupling", "program": "dft", "known_error": "In our tests on 150 semiconductors to which it gave 1 to 4 eV, HSE06 missed the measured gap by 0.3 eV on average, and was up to about 1 eV too narrow in ionic ones."}, "notes": ["The change that spin–orbit coupling makes to the gap is from HSE06 made self-consistent with it.", "In our tests on 16 gaps under 4 eV, HSE06 with the coupling was 0.2 eV narrower than measured on average, and it can be 1 eV narrower in an ionic crystal."], "caution": "The crystal's structure or ground state is in some doubt; see the notes after the results.", "values": {"band_gap_eV": 3.11, "gap_type": "direct", "valence_top_at": "Γ", "conduction_bottom_at": "Γ", "least_direct_gap_eV": 3.11, "band_gap_with_spin_orbit_eV": 3.04, "least_direct_gap_with_spin_orbit_eV": 3.04}, "measured": ["Measured on BaHfN2 (P4/nmm): band gap 2.17 eV (polycrystal, optical absorption edge).", "Measured on BaHfN2 (P4/nmm): smallest direct gap 2.18 eV (298 K, diffuse reflectance)."], "structure": {"cell": {"a": 5.957, "c": 8.632}, "sites": [["Ba", "4a", 0, 0, 0], ["Hf", "4b", 0, 0, 0.5], ["N", "8d", 0.3466, 0.25, 0.125]], "relaxed_in": "r²SCAN", "starting_structure": "a calculated one from the Alexandria database"}, "ground_state": {"method": "r²SCAN", "program": "dft", "energy_above_hull_meV_per_atom": 68, "band_gap_eV": 2.66, "band_gap_with_spin_orbit_eV": 2.59, "magnetic_order": "none"}, "notes_on_the_results": {"notes": ["The remaining notes are on the crystal's structure and ground state.", "The crystal lies 68 meV per atom above another structure of this formula, one from the Materials Project in space group P4/nmm."]}, "run_times": {"this_property": ["HSE06 single point with band energies, 2 runs (8 atoms): 8 s (3×3×3 k-mesh, bands at 1 k-point) and 20 s (75 k-points, bands at 3 k-points) on 16 vCPUs (AMD EPYC).", "HSE06+SOC single point with band energies (8 atoms, 3×3×3 k-mesh, bands at 1 k-point): 39 s on 16 vCPUs (AMD EPYC).", "Together these used 18 vCPU-minutes."]}}